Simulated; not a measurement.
{"formula": "Tl3GdI6", "space_group": "C2", "property": "magnetic ground state among collinear orders", "method": {"name": "r²SCAN+rVV10", "program": "dft", "known_error": "On compounds whose moments are Gd's in our tests, it told rightly whether a magnet has a net moment or is an antiferromagnet in 74 of 88, and gave a net moment to 14 of the 68 antiferromagnets. Its competing phases and elements may have used any of our builds. Put on one zero, their energies agreed within 0.13 meV per atom in nine of ten, but about one magnetic run in fifty ended in another state."}, "notes": ["The moments are spins alone, and a site's is that within a sphere whose radius is about 0.4 of its atom's shortest bond.", "The values with spin–orbit coupling rest on a further run, with no atom moved and the spins started along c. All the others leave it out.", "Without spin–orbit coupling, the gap in r²SCAN+rVV10 of a halide of Tl or Pb is typically about 10% too narrow.", "With spin–orbit coupling a gap in r²SCAN+rVV10 is usually too narrow, so it needn't be nearer the real one than the gap without."], "caution": "Some of these results are doubtful; see the notes after them.", "values": {"magnetic_order": "ferromagnetic", "kind_of_order_is_decided_in_this_method": false, "net_moment_μB_per_formula_unit": 7.0, "magnetisation_T": 0.18, "site_moments_μB": {"Gd": 7.01}, "with_spin_orbit": {"sizes_of_spin_moments_μB": {"Gd": 6.99}, "net_spin_moment_μB_per_formula_unit": 6.98}, "without_it_on_the_same_k_points": {"sizes_of_spin_moments_μB": {"Gd": 7.01}, "net_spin_moment_μB_per_formula_unit": 7.0}, "list_of_orders": [{"order": "spins opposed in none of the Gd–Gd pairs at 7.92 Å, none at 8.32 Å and all at 8.42 Å", "energy_meV_per_magnetic_atom": -0.1}, {"order": "spins opposed in all of the Gd–Gd pairs at 7.92 Å, all at 8.32 Å and half at 8.42 Å", "energy_meV_per_magnetic_atom": -0.1}, {"order": "spins opposed in all of the Gd–Gd pairs at 7.92 Å, none at 8.32 Å and none at 8.42 Å", "energy_meV_per_magnetic_atom": -0.1}, {"order": "spins opposed in none of the Gd–Gd pairs at 7.92 Å, all at 8.32 Å and half at 8.42 Å", "energy_meV_per_magnetic_atom": -0.1}, {"order": "parallel spins", "energy_meV_per_magnetic_atom": 0}]}, "structure": {"cell": {"a": 8.316, "b": 14.651, "c": 7.92, "beta": 112.74}, "sites": [["Tl", "2a", 0, 0, 0], ["Tl", "2a", 0, 0.341, 0], ["Tl", "2b", 0, 0.8455, 0.5], ["Gd", "2a", 0, 0.669, 0], ["I", "4c", 0.2166, 0.6677, 0.7619], ["I", "4c", 0.2446, 0.8148, 0.2469], ["I", "4c", 0.2369, 0.5244, 0.2523]], "relaxed_in": "r²SCAN+rVV10", "starting_structure": "a calculated one, made by putting other elements into a structure from the Materials Project or the Crystallography Open Database and relaxing it with the learned potential PET-OMat"}, "ground_state": {"method": "r²SCAN+rVV10", "program": "dft", "energy_above_hull_meV_per_atom": 27}, "notes_on_the_results": {"notes": ["By their coarse meshes of k-points, the list's energies can be several meV off.", "The magnetic order is undecided, since the lowest states are too close to rank with confidence. One of them has opposed spins and no net moment, and the values are for another. The spins lie 7.9 Å or more apart and hardly couple, so they would be paramagnetic at all but the lowest temperatures.", "No state is clearly lower than this one, of those found from ten collinear starts. The list's distances and energies, per Gd, are from rougher runs with fewer k-points, on the structure relaxed from parallel spins. With the full k-points, and relaxed only where that promised a gain, the best other state lies 0.1 meV per Gd lower. That is so slight that parallel spins are shown by convention. The list leaves out further states, from −0.1 up."]}}